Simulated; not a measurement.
{"material": "amorphous SiO₂/largely crystalline HfO₂ with an oxide layer of Tl", "family": "dipole layers between amorphous silica and largely crystalline hafnia", "design": {"dopant": "Tl", "codopant": null, "share": 50}, "added_cations_1e14_per_cm2": {"Tl": 7.26}, "method": "Learned potentials made this structure. NEP89 quenched the two films, and PET-MAD relaxed them, and then, with every mass set to 25 u, melted the middle of the stack at 5000 K, held it at 3200 K for 4.5 ps, cooled it to 1400 K in 9 ps and then to 100 K, and relaxed it. r²SCAN at 500 eV (PAW, Γ point, dipole correction) then relaxed it for up to 12 steps, towards 0.12 eV/Å. Atoms tagged 0 stayed where the potentials put them, and those tagged 2 moved as one body. The undoped stacks' and crystalline oxides' values were calculated beforehand in the DFT code, with the same PAW files. A threshold shift is the vacuum step of a blank, which is the same stack with a layer of HfO₂, less this stack's.", "check_against_measurements": "This method missed its check: for six elements, differences between mean shifts were 0.32 V off, where 0.25 was allowed and predicting no change gives 0.44. That supports a large change's direction, and not its size. The other quantities are unchecked. No measured shift was compared for Tl.", "limits": "There is no silicon channel, gate metal or fixed charge, and the layer was put at the interface by hand. The potentials have no explicit long-range electrostatics. PET-MAD's energies favour large dipoles more than r²SCAN's do, so it probably exaggerates differences between layers. The slab's free faces can set its gap. The melt's height is fixed by an assumed volume for each oxide, which the added thickness mostly repeats.", "note": "This is one small glass. Its step scatters from glass to glass by 0.6 to 1.2 V, depending on the layer, so only the mean of many is a prediction. A state's shares are as the DFT code divides it among the atoms, and another division would give other shares.", "zero_of_the_shifts": "The blank only adds HfO₂ to HfO₂, which should shift nothing, yet its vacuum step lies 0.26 ± 0.05 V from that of the stack with no layer, for an unknown cause. So the zero of these shifts is unsure by about that much, and those from the blank were mostly more negative than the measured ones.", "threshold_shift_of_all_cells_V": {"mean": -1.111, "standard_error": 0.082, "cells": 122, "mean_from_the_stack_with_no_layer": -0.859}, "r2SCAN": {"vacuum_step_hafnia_less_silica_eV": -1.009, "slab_gap_eV": 2.794, "highest_filled_state_shares": {"Si": 0.01, "O": 0.53, "Hf": 0.03, "Tl": 0.42}, "lowest_empty_state_shares": {"Si": 0.01, "O": 0.31, "Hf": 0.05, "Tl": 0.64}, "threshold_shift_V": -1.393, "largest_force_left_eV_per_angstrom": 0.088, "dopants": {"Tl": {"effective_coordination_number": 3.28, "oxygen_bond_angstrom": 2.626, "share_of_its_oxygens_on_Si": 0.62, "share_of_its_oxygens_on_Hf": 0.46}}, "Si_O_Si_bridges": 45, "oxygens_on_one_Si": 6, "O_O_bonds": 0}, "structure_from_the_learned_potentials": {"cell_angstrom": [10.5, 10.5, 29.0], "elements": "Si O O O O O Si Si Si O O Si O O O O Si O Si O O Si Si O O O Si O O Si O O Si Si O Si O Si O O Si Si Si O O O O O Si O O O O O O O O O Si O O O Si O Si O Si O O O Si O Hf Hf Hf O O O O O O O O O O O O Hf Hf Hf O O Hf Hf Hf O Hf Hf O Hf Hf O O O O O Hf O O O Hf Hf O Hf O O O Hf O Hf O O O O O O O O Hf O O O O O O Hf Hf Hf O Hf O O O O Tl O O Tl Tl Tl O Tl O Tl Tl Tl", "tags": "111000101110100101011000000101000111100011001001010100101011011010010101222211222112211111121122212121211122111121112212211112222212212122211122111111111111", "positions_angstrom": [[9.876, 7.044, 11.603], [0.519, 5.992, 11.129], [4.868, 10.172, 10.192], [1.648, 9.165, 5.657], [3.771, 7.743, 5.279], [7.476, 1.032, 5.92], [5.533, 3.331, 13.246], [8.667, 5.42, 8.333], [4.579, 5.48, 15.32], [2.124, 9.157, 14.092], [9.327, 4.899, 9.72], [5.131, 8.196, 6.066], [10.214, 0.292, 10.17], [7.151, 5.95, 8.213], [3.136, 3.356, 7.222], [4.888, 8.606, 12.253], [9.757, 3.975, 6.311], [4.491, 1.999, 18.099], [4.71, 3.02, 7.194], [4.924, 3.097, 11.658], [1.609, 4.348, 9.386], [0.182, 9.459, 6.273], [2.316, 7.725, 5.976], [6.136, 0.165, 7.942], [9.752, 8.157, 5.936], [8.655, 4.036, 7.5], [6.038, 0.501, 6.383], [2.484, 9.265, 11.47], [9.465, 2.635, 5.506], [0.295, 4.561, 10.383], [4.958, 1.707, 6.256], [1.26, 6.576, 5.556], [10.224, 6.617, 6.121], [4.02, 9.0, 10.918], [6.886, 4.31, 13.021], [5.814, 3.022, 10.247], [4.477, 4.279, 14.141], [5.891, 5.716, 7.224], [1.317, 1.88, 8.524], [0.708, 3.971, 7.028], [6.317, 0.179, 9.55], [7.008, 5.348, 11.771], [0.189, 0.71, 8.683], [9.818, 6.382, 7.692], [8.819, 10.234, 12.305], [0.458, 9.828, 7.849], [9.933, 0.17, 5.557], [6.651, 1.625, 10.268], [9.016, 1.282, 6.274], [0.274, 3.351, 11.411], [6.062, 6.858, 6.05], [2.976, 6.973, 12.668], [9.345, 1.273, 7.894], [4.539, 5.926, 8.116], [3.792, 7.716, 9.942], [2.402, 7.455, 7.586], [9.495, 8.226, 10.587], [9.585, 5.311, 5.383], [1.939, 8.321, 12.768], [6.776, 4.361, 10.435], [4.741, 8.423, 7.637], [5.974, 2.019, 13.982], [9.005, 9.785, 10.804], [5.104, 2.772, 8.739], [4.631, 7.098, 12.832], [5.697, 9.625, 5.56], [1.774, 3.389, 8.093], [0.357, 7.775, 12.74], [5.662, 4.224, 6.625], [8.418, 6.227, 11.93], [3.788, 7.325, 8.392], [7.62, 9.806, 9.914], [4.411, 4.412, 23.281], [7.911, 9.664, 23.299], [6.161, 1.747, 22.184], [7.911, 0.632, 21.907], [0.874, 10.051, 18.043], [7.768, 2.062, 18.062], [6.163, 8.37, 23.668], [4.412, 3.159, 21.696], [7.915, 8.413, 21.714], [9.674, 7.263, 20.074], [6.189, 2.008, 20.1], [6.159, 5.559, 23.714], [6.158, 0.313, 23.72], [2.632, 2.052, 20.031], [6.135, 9.759, 19.959], [2.523, 6.101, 18.063], [4.4, 8.545, 19.55], [6.343, 6.068, 18.192], [6.214, 7.23, 19.996], [4.411, 0.631, 21.899], [9.685, 5.998, 18.508], [0.926, 3.396, 19.505], [4.411, 9.666, 23.296], [0.911, 0.633, 21.9], [0.911, 4.413, 23.286], [7.94, 3.392, 19.554], [4.413, 8.411, 21.712], [6.136, 0.664, 18.524], [7.91, 4.411, 23.284], [9.61, 0.808, 16.193], [2.661, 0.316, 23.717], [2.617, 7.215, 19.961], [7.787, 10.053, 18.024], [6.012, 4.494, 19.416], [2.663, 7.002, 22.193], [9.658, 3.12, 23.66], [0.789, 4.84, 17.955], [0.91, 2.074, 18.041], [4.404, 3.243, 19.627], [0.922, 8.705, 19.581], [9.664, 8.372, 23.67], [7.907, 8.678, 19.586], [2.888, 4.515, 19.257], [2.583, 0.717, 16.243], [7.912, 5.887, 21.901], [9.66, 1.75, 22.188], [4.438, 7.029, 18.102], [9.663, 7.003, 22.194], [2.663, 5.56, 23.714], [2.703, 9.739, 19.743], [9.626, 9.77, 19.776], [5.784, 5.3, 16.372], [9.634, 2.049, 19.948], [2.662, 3.12, 23.652], [0.906, 3.16, 21.702], [9.662, 0.315, 23.721], [2.661, 1.749, 22.182], [7.911, 3.16, 21.699], [8.082, 4.8, 17.998], [9.661, 5.56, 23.714], [0.913, 5.884, 21.9], [0.856, 7.337, 18.011], [0.912, 8.41, 21.712], [9.612, 0.728, 18.193], [0.911, 9.666, 23.295], [6.162, 7.002, 22.192], [6.16, 3.118, 23.653], [2.666, 0.702, 18.193], [7.999, 7.3, 18.04], [3.151, 5.609, 16.104], [4.412, 5.885, 21.896], [2.661, 8.372, 23.666], [7.66, 10.21, 14.619], [5.643, 6.236, 11.883], [9.692, 4.552, 19.918], [1.572, 4.956, 13.81], [8.869, 2.192, 12.624], [4.243, 10.121, 15.077], [4.52, 9.949, 18.0], [0.236, 8.948, 15.695], [4.925, 6.825, 14.395], [0.938, 2.089, 15.452], [7.872, 3.252, 15.78], [1.99, 1.643, 11.851]]}, "structure_after_r2SCAN": {"cell_angstrom": [10.5, 10.5, 29.0], "elements": "Si O O O O O Si Si Si O O Si O O O O Si O Si O O Si Si O O O Si O O Si O O Si Si O Si O Si O O Si Si Si O O O O O Si O O O O O O O O O Si O O O Si O Si O Si O O O Si O Hf Hf Hf O O O O O O O O O O O O Hf Hf Hf O O Hf Hf Hf O Hf Hf O Hf Hf O O O O O Hf O O O Hf Hf O Hf O O O Hf O Hf O O O O O O O O Hf O O O O O O Hf Hf Hf O Hf O O O O Tl O O Tl Tl Tl O Tl O Tl Tl Tl", "tags": "111000101110100101011000000101000111100011001001010100101011011010010101222211222112211111121122212121211122111121112212211112222212212122211122111111111111", "positions_angstrom": [[9.893, 6.997, 11.54], [0.536, 5.914, 11.16], [4.916, 10.151, 10.213], [1.648, 9.165, 5.657], [3.771, 7.743, 5.279], [7.476, 1.032, 5.92], [5.577, 3.228, 13.142], [8.667, 5.42, 8.333], [4.566, 5.281, 15.113], [2.173, 8.873, 14.159], [9.357, 4.894, 9.7], [5.131, 8.196, 6.066], [10.2, 0.245, 10.151], [7.151, 5.95, 8.213], [3.136, 3.356, 7.222], [4.932, 8.502, 12.222], [9.757, 3.975, 6.311], [4.537, 1.726, 17.794], [4.71, 3.02, 7.194], [4.984, 2.997, 11.57], [1.635, 4.349, 9.38], [0.182, 9.459, 6.273], [2.316, 7.725, 5.976], [6.136, 0.165, 7.942], [9.752, 8.157, 5.936], [8.655, 4.036, 7.5], [6.038, 0.501, 6.383], [2.542, 9.27, 11.536], [9.465, 2.635, 5.506], [0.312, 4.516, 10.374], [4.958, 1.707, 6.256], [1.26, 6.576, 5.556], [10.224, 6.617, 6.121], [4.051, 8.985, 10.932], [6.894, 4.262, 12.958], [5.884, 2.971, 10.189], [4.432, 4.118, 13.938], [5.891, 5.716, 7.224], [1.317, 1.88, 8.524], [0.708, 3.971, 7.028], [6.353, 0.131, 9.537], [7.035, 5.295, 11.712], [0.189, 0.71, 8.683], [9.818, 6.382, 7.692], [8.823, 10.025, 12.248], [0.458, 9.828, 7.849], [9.933, 0.17, 5.557], [6.74, 1.585, 10.195], [9.016, 1.282, 6.274], [0.278, 3.256, 11.334], [6.062, 6.858, 6.05], [2.974, 6.86, 12.542], [9.345, 1.273, 7.894], [4.539, 5.926, 8.116], [3.774, 7.733, 9.93], [2.402, 7.455, 7.586], [9.53, 8.123, 10.447], [9.585, 5.311, 5.383], [1.975, 8.213, 12.734], [6.847, 4.296, 10.378], [4.741, 8.423, 7.637], [6.07, 1.935, 13.883], [9.03, 9.666, 10.726], [5.104, 2.772, 8.739], [4.622, 6.974, 12.717], [5.697, 9.625, 5.56], [1.774, 3.389, 8.093], [0.363, 7.791, 12.634], [5.662, 4.224, 6.625], [8.427, 6.204, 11.896], [3.788, 7.325, 8.392], [7.641, 9.719, 9.849], [4.436, 4.116, 22.967], [7.937, 9.369, 22.985], [6.186, 1.452, 21.87], [7.936, 0.337, 21.593], [0.924, 9.763, 17.719], [7.8, 1.777, 17.743], [6.188, 8.074, 23.354], [4.438, 2.863, 21.382], [7.94, 8.118, 21.4], [9.696, 6.981, 19.767], [6.22, 1.711, 19.783], [6.184, 5.264, 23.4], [6.183, 0.018, 23.406], [2.658, 1.75, 19.704], [6.157, 9.479, 19.634], [2.544, 5.829, 17.841], [4.43, 8.281, 19.245], [6.366, 5.782, 17.921], [6.25, 6.951, 19.695], [4.436, 0.336, 21.585], [9.705, 5.703, 18.215], [0.948, 3.109, 19.2], [4.436, 9.37, 22.982], [0.936, 0.337, 21.586], [0.936, 4.118, 22.972], [7.961, 3.094, 19.249], [4.439, 8.116, 21.399], [6.162, 0.382, 18.201], [7.935, 4.116, 22.971], [9.664, 0.493, 15.882], [2.686, 0.02, 23.403], [2.635, 6.927, 19.672], [7.82, 9.763, 17.717], [6.031, 4.204, 19.131], [2.688, 6.706, 21.879], [9.683, 2.824, 23.346], [0.814, 4.556, 17.65], [0.903, 1.798, 17.739], [4.437, 2.955, 19.323], [0.95, 8.423, 19.278], [9.689, 8.076, 23.356], [7.935, 8.39, 19.274], [2.904, 4.215, 18.982], [2.635, 0.624, 15.968], [7.937, 5.592, 21.587], [9.686, 1.455, 21.874], [4.463, 6.751, 17.836], [9.688, 6.707, 21.88], [2.688, 5.265, 23.4], [2.729, 9.449, 19.447], [9.66, 9.487, 19.453], [5.772, 5.005, 16.135], [9.651, 1.754, 19.639], [2.688, 2.825, 23.338], [0.932, 2.864, 21.388], [9.688, 0.02, 23.407], [2.686, 1.453, 21.869], [7.936, 2.864, 21.385], [8.098, 4.514, 17.72], [9.686, 5.265, 23.4], [0.938, 5.589, 21.586], [0.885, 7.053, 17.722], [0.937, 8.115, 21.398], [9.649, 0.437, 17.897], [0.936, 9.371, 22.981], [6.187, 6.707, 21.879], [6.185, 2.822, 23.339], [2.696, 0.439, 17.904], [8.023, 7.012, 17.738], [3.124, 5.394, 15.869], [4.438, 5.589, 21.582], [2.686, 8.077, 23.352], [7.724, 9.758, 14.501], [5.647, 6.149, 11.753], [9.72, 4.261, 19.619], [1.195, 5.033, 14.186], [8.842, 2.013, 12.446], [4.324, 10.09, 14.812], [4.529, 9.675, 17.683], [0.144, 8.584, 15.479], [4.933, 6.659, 14.268], [0.93, 1.83, 15.152], [7.951, 3.008, 15.504], [2.181, 1.815, 11.826]]}, "run_times": ["melt and quench of 2 cells with the learned potential PET-MAD, 64 runs (156 atoms): 1,839 to 5,260 s each on 4 vCPUs (AMD EPYC, Intel Xeon).", "r²SCAN relaxation, 122 runs (156 atoms): 89 to 1,435 s each on 16 vCPUs (AMD EPYC, Intel Xeon).", "HSE06 single point, 4 runs (156 atoms): 441 to 870 s each on 16 vCPUs (AMD EPYC, Intel Xeon)."]}